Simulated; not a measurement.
{"formula": "C11H9ClN4OS2", "space_group": "P-1", "property": "band gap", "method": {"name": "HSE06, without phonons or spin–orbit coupling, but for the values that name the coupling", "program": "dft", "known_error": ""}, "notes": ["Coordinates of k are in the reciprocal axes of the conventional cell."], "values": {"band_gap_eV": 3.66, "gap_type": "indirect, but nearly direct", "valence_top_at": "zone-boundary point k = (0.5, 0, 0)", "conduction_bottom_at": "Γ", "least_direct_gap_eV": 3.68, "least_direct_gap_at": "zone-boundary point k = (0.5, 0, 0)", "band_gap_with_spin_orbit_eV": 3.66}, "structure": {"cell": {"a": 7.341, "b": 8.59, "c": 11.189, "alpha": 69.69, "beta": 87, "gamma": 75.88}, "sites": [["C", "2i", 0.1173, 0.3633, 0.38], ["C", "2i", 0.1299, 0.8079, 0.4886], ["C", "2i", 0.2042, 0.0793, 0.8051], ["C", "2i", 0.2016, 0.9377, 0.9136], ["C", "2i", 0.2478, 0.2228, 0.8154], ["C", "2i", 0.2414, 0.9407, 0.0321], ["C", "2i", 0.2894, 0.2232, 0.9347], ["C", "2i", 0.2862, 0.0833, 0.0459], ["C", "2i", 0.2876, 0.8887, 0.4952], ["C", "2i", 0.3358, 0.0806, 0.1707], ["C", "2i", 0.381, 0.4809, 0.3702], ["H", "2i", 0.008, 0.9046, 0.436], ["H", "2i", 0.1766, 0.0787, 0.7114], ["H", "2i", 0.1689, 0.8254, 0.905], ["H", "2i", 0.1708, 0.7164, 0.439], ["H", "2i", 0.2504, 0.3325, 0.7307], ["H", "2i", 0.2405, 0.8318, 0.1177], ["H", "2i", 0.4192, 0.1676, 0.1754], ["H", "2i", 0.4604, 0.0325, 0.3858], ["H", "2i", 0.4964, 0.543, 0.3482], ["O", "2i", 0.3501, 0.8806, 0.5984], ["N", "2i", 0.1871, 0.3355, 0.4931], ["N", "2i", 0.2857, 0.9751, 0.2722], ["N", "2i", 0.3379, 0.4041, 0.4864], ["N", "2i", 0.3534, 0.9738, 0.3836], ["S", "2i", 0.0739, 0.7028, 0.6516], ["S", "2i", 0.237, 0.477, 0.2552], ["Cl", "2i", 0.3479, 0.404, 0.9439]], "relaxed_in": "r²SCAN+rVV10", "starting_structure": "a measured one from the Crystallography Open Database"}, "ground_state": {"method": "r²SCAN+rVV10", "program": "dft", "energy_above_hull_meV_per_atom": 331, "band_gap_eV": 2.87, "magnetic_order": "none"}, "notes_on_the_results": {"notes": ["Spin–orbit coupling doesn't change the gap in r²SCAN on this structure, and so is taken not to change HSE06's.", "The remaining notes are on the crystal's structure and ground state.", "Its volume ends 6% smaller than in the measured structure from which it began. The calculation leaves out thermal and zero-point expansion."]}, "run_times": {"this_property": ["HSE06 single point with band energies (56 atoms, 18 k-points, bands at 6 k-points): 48 s on 32 vCPUs (Intel Xeon).", "r²SCAN single point, 2 runs (56 atoms): 15 s (18 k-points) and 15 s (72 k-points) on 16 vCPUs.", "r²SCAN single point with band energies, 3 runs (56 atoms, 18 k-points): from 16 s (bands at 30 k-points) to 34 s (bands at 15 k-points) on 16 vCPUs, summing to 74 s.", "r²SCAN+SOC single point with band energies (56 atoms, 18 k-points, with a search for the band edges over many further k-points): 46 s on 16 vCPUs (Intel Xeon).", "Together these used 66 vCPU-minutes.", "Of these, the runs added for a study of the band edges with spin–orbit coupling (methods run: r²SCAN, r²SCAN+SOC) used 40 vCPU-minutes.", "A calculation may also rest on runs that weren't added for it."]}}